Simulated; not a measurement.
{"title": "Sb(CH₃)₃(g) → Sb(CH₃)₂* + CH₃*, at two atoms of one trimer (bare As and bare As) on GaAs(111)B-2×2", "sort": "dissociative adsorption", "process": "epitaxy on GaAs from the vapour, or its doping, pretreatment or contamination", "equation": "Sb(CH₃)₃(g) → Sb(CH₃)₂* + CH₃*", "surface": "GaAs(111)B-2×2: one As trimer and one rest atom in each 2×2 unit. It is clean. The site is two atoms of one trimer (As and As), which are bare. In the equation, * marks a group on the surface.", "molecules": ["trimethylantimony"], "series": [{"series": "dissociative adsorption, as the face changes (reaction: Sb(CH₃)₃(g) → Sb(CH₃)₂* + CH₃*; crystal: GaAs; cover of the other sites: none)", "what_changes": "the face", "here": "(111)B-2×2, at two atoms of one trimer (bare As and bare As)"}, {"series": "dissociative adsorption, as the reaction changes (crystal: GaAs; face: (111)B-2×2; cover of the other sites: none; at two atoms of one trimer (bare As and bare As))", "what_changes": "the reaction", "here": "Sb(CH₃)₃(g) → Sb(CH₃)₂* + CH₃*"}, {"series": "dissociative adsorption, as the crystal changes (reaction: Sb(CH₃)₃(g) → Sb(CH₃)₂* + CH₃*; face: (111)B-2×2; cover of the other sites: none; at two atoms of one trimer (bare As and bare As))", "what_changes": "the crystal", "here": "GaAs"}], "method": {"slab": "The slab has 6 atomic layers, and was built at the bulk's r²SCAN+rVV10 lattice constants. Its lowest two layers are held, as is the underside's ending of H on three dangling bonds in four and AsH₃ on the fourth. The top's reconstruction and cover were chosen, and weren't tested against others. For this record DFT relaxed all but the 45 held atoms of the slab's 102 (Ga₃₆As₄₈H₁₈), in a periodic cell of 13.83 by 13.83 Å at 60° (1.66 nm²) that is 30 Å high.", "dft": "Plane-wave PAW DFT in our DFT code, with a cutoff of 510 eV (around which the plane waves fade out), a 2×2 mesh of k-points shifted from Γ by 0.5 and 0.5 of a step, Gaussian smearing of 0.02 eV and a dipole correction. Each gas is one molecule in a box, at the same cutoff. Structures were converged on r²SCAN+rVV10's own forces, to 0.03 eV/Å unless a doubt says otherwise, by our optimiser, in which a learned potential only chooses the next point. Each energy is then a single point with a search for lower electronic states, magnetic ones included. The values in HSE06-D3(BJ), rev-vdW-DF2 and RPBE are such single points on r²SCAN+rVV10's structures, and not those methods' own minima or saddles. RPBE has no dispersion term, so can put a state that dispersion binds, as it does a large adsorbed molecule, far too high.", "search": "Paths were searched with the potential PET-MAD (PET-MAD-S 1.6, learned from r²SCAN without spin), with D3(BJ) added. From 2 choices of reacting atoms it relaxed 144 poses with the bonds half made, tried to climb from 27 of them to saddles, and drove the bonds from 10 other starts, and found 7 paths, repeats included. 2 of the lowest paths were then tried in DFT. The record gives one that runs downhill from the gas if there is one, and otherwise the lowest, preferring those without side reactions. Each saddle has a negative curvature in DFT, and was followed down on both sides. A lower path, or another reaction altogether, may exist. Any barrier between the gas and the path's start wasn't searched for in DFT.", "zero_point_terms": "They are harmonic, from the vibrations of 18 atoms at and around the reacting bonds, with all the others held. Each is for r²SCAN+rVV10's own states, and needn't suit a method whose value is between others.", "warnings": "The optimiser's points go through the program's interface for dynamics, which can warn of a trajectory's energy whenever the search jumps to an unrelated structure. A real change of electronic state at a given structure shows against its single point, and is then listed as a doubt."}, "known_errors": ["This sort of step missed our check against measurements. Against 3 measured activation energies of hydrides' and HCl's sticking on Si(001) and Ge(001), with zero-point terms added and the lowest of our mechanisms for each, r²SCAN+rVV10 was off by 0.33 eV on average (98% of their mean size), and too low in each. On the same structures the error was 0.26 eV (77%) in HSE06-D3(BJ), 0.21 eV (62%) in rev-vdW-DF2, 0.19 eV (57%) in RPBE. An apparent activation energy of sticking is only a rough measure of the saddle's energy from the gas.", "In 94 random steps of this kind, a second search with two to four times the tries found a path more than 0.1 eV lower, or one with no barrier, in 6, where barriers averaged 1.0 eV. Six slower ones hadn't ended, and neither search can find a mechanism that wasn't among its routes.", "On our structures, mostly of non-metals, VASP's single points repeated 133 of r²SCAN+rVV10's barriers to 0.008 eV on average (1% of their mean size), and 159 reaction energies to 0.012 eV (1%). A finer k-mesh moved such values by under 0.01 eV on average (under 1%), and by 0.17 eV at most.", "Energies are electronic ones, extrapolated to no smearing, with no zero-point, thermal or entropy terms and no spin–orbit coupling. They hold for this slab and coverage, and the slab's size wasn't varied for this case."], "doubts": ["Some of these results are doubtful; see the notes after them."], "reacting_bonds": {"site_and_mechanism": "Sb(CH₃)₂ goes to a surface As atom and CH₃ to the other", "bonds_to_form": ["Sb103–As98", "C104–As97"], "bonds_to_break": ["Sb103–C104"], "bonds_free_to_break_or_stay": ["As97–As98"]}, "outcome": "One saddle was found on the path.", "values": [{"quantity": "barrier", "definition": "The energy of the saddle less that of the adsorbed complex. The path itself starts 0.15 eV above the latter, and no barrier between those two was calculated.", "eV": {"r²SCAN+rVV10": 2.46, "HSE06-D3(BJ)": 2.68, "rev-vdW-DF2": 2.32, "RPBE": 2.42}, "agreement": "The slab's 3 methods with dispersion span 0.36 eV, or 15% of r²SCAN+rVV10's value.", "zero_point_term_to_add_eV": {"r²SCAN+rVV10": -0.08}}, {"quantity": "saddle's energy from the gas", "definition": "The energy of the saddle less that of the reactants apart. It's negative where the saddle lies below the gas's level.", "eV": {"r²SCAN+rVV10": 1.92, "HSE06-D3(BJ)": 1.85, "rev-vdW-DF2": 1.84, "RPBE": 2.69}, "agreement": "The slab's 3 methods with dispersion agree on the sign, and span 0.08 eV, or 4% of r²SCAN+rVV10's value. RPBE, without dispersion, has the same sign as r²SCAN+rVV10.", "zero_point_term_to_add_eV": {"r²SCAN+rVV10": -0.06}}, {"quantity": "reverse barrier, with further reactions", "definition": "The energy of the saddle less that of the path's end. It isn't that of the equation as written, since other bonds have changed too (in the path's end, As97–As99 parted).", "eV": {"r²SCAN+rVV10": 1.48, "HSE06-D3(BJ)": 1.72, "rev-vdW-DF2": 1.32, "RPBE": 1.17}, "agreement": "The slab's 3 methods with dispersion span 0.40 eV, or 27% of r²SCAN+rVV10's value.", "zero_point_term_to_add_eV": {"r²SCAN+rVV10": -0.11}}, {"quantity": "largest rise", "definition": "Each method's own largest rise from one state to a later one, between the reactants and the products, among the states that it calculated. In r²SCAN+rVV10 it's from the adsorbed complex to the saddle.", "eV": {"r²SCAN+rVV10": 2.46, "HSE06-D3(BJ)": 2.68, "rev-vdW-DF2": 2.32, "RPBE": 2.69}, "agreement": "The slab's 3 methods with dispersion span 0.36 eV, or 15% of r²SCAN+rVV10's value.", "zero_point_term_to_add_eV": {"r²SCAN+rVV10": -0.08}}, {"quantity": "adsorption energy", "definition": "The energy of the adsorbed complex less that of the reactants apart. It's negative where the gas binds, before it reacts. Only places near the reacting sites were searched.", "eV": {"r²SCAN+rVV10": -0.54, "HSE06-D3(BJ)": -0.83, "rev-vdW-DF2": -0.48, "RPBE": 0.27}, "agreement": "The slab's 3 methods with dispersion agree on the sign, and span 0.35 eV, or 65% of r²SCAN+rVV10's value. RPBE, without dispersion, has the opposite sign to r²SCAN+rVV10.", "zero_point_term_to_add_eV": {"r²SCAN+rVV10": 0.03}}, {"quantity": "reaction energy, with further reactions", "definition": "The energy of the path's end less that of the reactants apart. It's negative where the step releases energy. The product is the minimum in which this path ends, and may not be the lowest. It isn't that of the equation as written, since other bonds have changed too (in the path's end, As97–As99 parted).", "eV": {"r²SCAN+rVV10": 0.45, "HSE06-D3(BJ)": 0.13, "rev-vdW-DF2": 0.51, "RPBE": 1.52}, "agreement": "The slab's 3 methods with dispersion agree on the sign, and span 0.38 eV, or 84% of r²SCAN+rVV10's value. RPBE, without dispersion, has the same sign as r²SCAN+rVV10.", "zero_point_term_to_add_eV": {"r²SCAN+rVV10": 0.05}}, {"quantity": "reaction energy to the lowest product found", "definition": "The same equation's energy, to the lowest product of a separate search over sites and conformers, which a learned potential proposed and DFT relaxed. No path to that product was calculated. This case's series take this value. Its route or site, before it relaxed: Sb(CH₃)₂ goes to a surface As atom and CH₃ to the other. In it As97 is bonded to As4, As99 and Sb103; As98 is bonded to C104, As6 and As99; Sb103 is bonded to C108, C112 and As97; C104 is bonded to H105, H106, H107 and As98.", "eV": {"r²SCAN+rVV10": -0.6, "HSE06-D3(BJ)": -0.97, "rev-vdW-DF2": -0.51, "RPBE": 0.41}, "agreement": "The slab's 3 methods with dispersion agree on the sign, and span 0.46 eV, or 77% of r²SCAN+rVV10's value. RPBE, without dispersion, has the opposite sign to r²SCAN+rVV10."}], "rate_constants": {"about": "log₁₀ of rates in s⁻¹ over one saddle at one site, by harmonic transition-state theory. Each takes its method's energies, and r²SCAN+rVV10's quantum vibrations of the atoms that the zero-point terms cover, with those under 50 cm⁻¹ raised to that. The spread is that of the methods with dispersion. It isn't the whole error, since tunnelling, other paths, anharmonic motion and the other atoms' entropy are left out. None is given where a barrier is too low for the theory, or from a molecule that the method binds by under 3kT. They haven't been checked against measurements, and aren't rates of growth or etching.", "tables": [{"of": "From the gas over the saddle. It's for a free site and an ideal gas at 1 Torr, and holds while adsorbed molecules mostly desorb again. None is given where they would mostly fill the site.", "rates": [{"celsius": 400, "log10_per_second": {"r²SCAN+rVV10": -12.3, "HSE06-D3(BJ)": -11.7, "rev-vdW-DF2": -11.7, "RPBE": -18.0}, "spread_in_decades": 0.6}, {"celsius": 550, "log10_per_second": {"r²SCAN+rVV10": -9.5, "HSE06-D3(BJ)": -9.1, "rev-vdW-DF2": -9.0, "RPBE": -14.2}, "spread_in_decades": 0.5}, {"celsius": 700, "log10_per_second": {"r²SCAN+rVV10": -7.6, "HSE06-D3(BJ)": -7.2, "rev-vdW-DF2": -7.2, "RPBE": -11.6}, "spread_in_decades": 0.4}]}, {"of": "From the adsorbed complex over the saddle. The molecule can desorb instead, so this doesn't rank gases by how readily they react.", "rates": [{"celsius": 400, "log10_per_second": {"r²SCAN+rVV10": -4.3, "HSE06-D3(BJ)": -5.9, "rev-vdW-DF2": -3.2, "RPBE": null}, "spread_in_decades": 2.7}, {"celsius": 550, "log10_per_second": {"r²SCAN+rVV10": -0.9, "HSE06-D3(BJ)": -2.2, "rev-vdW-DF2": 0.0, "RPBE": null}, "spread_in_decades": 2.2}, {"celsius": 700, "log10_per_second": {"r²SCAN+rVV10": 1.4, "HSE06-D3(BJ)": 0.3, "rev-vdW-DF2": 2.1, "RPBE": null}, "spread_in_decades": 1.8}]}]}, "states": {"about": "All of these are r²SCAN+rVV10's, unless a key names another method. An atom's number is its place in the cell, and a bonded neighbour is any atom within about 1.3 times the sum of the covalent radii, which at a saddle can be a mere contact. Energies count from the surface before the step, with any arriving gas far away. An imaginary wavenumber is from DFT's curvature along a direction that the optimiser's model gave, so its size is a lower limit. Bader's charges are left out where their basins were doubtful, and on a slab with covalent bonds between like atoms, where their signs can mislead. Löwdin's are on another scale, and are too positive by the electrons that their orbitals miss, as their mean shows. Atoms' moments are Hirshfeld's. A slab's gap and edges are those of the whole thin slab at its k-points, surface states and underside included, so they aren't the material's own. Those points omit Γ, so they can overstate even the slab's gap, and serve only to compare states. Where a molecule has no bound empty level, its LUMO is a state of its box. The dipole is the whole cell's, and is positive where its positive end is on top.", "in_order": [{"state": "the surface before the step", "is": "a minimum", "lengths_Å": {"As97–As98": 2.48}, "bonded_neighbours_Å": {"As97": "As4 2.45, As98 2.48, As99 2.49", "As98": "As6 2.45, As99 2.48, As97 2.48"}, "loewdin_charges_e": {"As97": 0.08, "As98": 0.08, "mean of all atoms": 0.03}, "gap_eV": {"r²SCAN+rVV10": 1.77, "HSE06-D3(BJ)": 2.16}, "band_edges_from_the_vacuum_eV": {"r²SCAN+rVV10": {"highest_filled": -5.3, "lowest_empty": -3.53}, "HSE06-D3(BJ)": {"highest_filled": -5.48, "lowest_empty": -3.32}}, "dipole_e_Å": -1.54}, {"state": "the arriving gas", "is": "a molecule of SbC₃H₉", "lengths_Å": {"Sb103–C104": 2.16}, "bonded_neighbours_Å": {"Sb103": "C112 2.16, C108 2.16, C104 2.16", "C104": "H107 1.09, H105 1.09, H106 1.09, Sb103 2.16"}, "loewdin_charges_e": {"Sb103": 0.75, "C104": -0.71, "mean of all atoms": 0.03}, "homo_lumo_gap_eV": {"r²SCAN+rVV10": 5.38, "HSE06-D3(BJ)": 5.57}}, {"state": "the adsorbed complex", "is": "a minimum off the path, the lowest that was found with the gas whole, which may lie at another site", "energy_eV": -0.54, "lengths_Å": {"Sb103–C104": 2.16, "Sb103–As95": 3.58, "Sb103–As98": 3.58}, "bonded_neighbours_Å": {"As95": "As3 2.45, As94 2.49, As96 2.49", "As98": "As6 2.44, As99 2.49, As97 2.49", "Sb103": "C108 2.16, C112 2.16, C104 2.16", "C104": "H106 1.09, H105 1.09, H107 1.09, Sb103 2.16"}, "loewdin_charges_e": {"As95": 0.07, "As98": 0.07, "Sb103": 0.74, "C104": -0.71, "mean of all atoms": 0.03}, "gap_eV": {"r²SCAN+rVV10": 1.77, "HSE06-D3(BJ)": 2.15}, "dipole_e_Å": -1.42}, {"state": "the path's start", "is": "a minimum", "energy_eV": -0.39, "lengths_Å": {"Sb103–As98": 3.85, "C104–As97": 3.81, "Sb103–C104": 2.16, "As97–As98": 2.49}}, {"state": "the saddle", "is": "a saddle", "energy_eV": 1.92, "lengths_Å": {"Sb103–As98": 3.65, "C104–As97": 2.39, "Sb103–C104": 2.93, "As97–As98": 2.47}, "angles_deg": {"C104–Sb103–As98": 75, "As97–As98–Sb103": 68, "Sb103–C104–As97": 83, "As98–As97–C104": 113}, "imaginary_wavenumber_per_cm": 421, "bonded_neighbours_Å": {"As97": "C104 2.39, As98 2.47, As4 2.48, As99 2.75", "As98": "As6 2.46, As99 2.47, As97 2.47", "Sb103": "C112 2.16, C108 2.16", "C104": "H107 1.08, H106 1.09, H105 1.09, As97 2.39"}, "loewdin_charges_e": {"As97": 0.18, "As98": 0.06, "Sb103": 0.63, "C104": -0.58, "mean of all atoms": 0.03}, "moments_muB": {"cell": 0.0, "Sb103": 0.54, "As99": -0.3, "C104": -0.24}, "gap_eV": {"r²SCAN+rVV10": 0.88, "HSE06-D3(BJ)": 1.14}, "dipole_e_Å": -1.22}, {"state": "the path's end", "is": "a minimum", "energy_eV": 0.45, "lengths_Å": {"Sb103–As98": 2.64, "C104–As97": 1.97, "Sb103–C104": 4.74, "As97–As98": 2.51}, "bonded_neighbours_Å": {"As97": "C104 1.97, As4 2.44, As98 2.51", "As98": "As99 2.34, As97 2.51, As6 2.54, Sb103 2.64", "Sb103": "C112 2.16, C108 2.17, As98 2.64", "C104": "H106 1.09, H107 1.09, H105 1.09, As97 1.97"}, "loewdin_charges_e": {"As97": 0.3, "As98": 0.19, "Sb103": 0.69, "C104": -0.62, "mean of all atoms": 0.03}, "gap_eV": {"r²SCAN+rVV10": 0.87, "HSE06-D3(BJ)": 1.27}, "dipole_e_Å": -1.04, "other_bonds_since_the_reactants": "As97–As99 parted"}]}, "structures": {"about": "Positions in Å of the reacting groups and the atoms that hold them, with the vacuum along +z. The slab is periodic in its plane, so two bonded atoms may be printed a cell apart. The minima and saddles are r²SCAN+rVV10's.", "the path's start": "As4 8.12 2.07 16.19; As6 11.45 4.00 16.18; As97 8.52 2.77 18.51; As98 10.67 4.03 18.51; As99 8.52 5.26 18.50; Sb103 10.55 1.67 21.55; C104 9.77 -0.13 20.65; H105 9.78 -0.01 19.56; H106 10.40 -0.98 20.92; H107 8.74 -0.31 20.97; C108 11.14 0.70 23.39; H109 11.79 1.36 23.96; H110 10.26 0.47 23.99; H111 11.68 -0.22 23.15; C112 12.48 1.44 20.60; H113 13.16 2.23 20.92; H114 12.90 0.47 20.86; H115 12.35 1.50 19.52", "the saddle": "As4 8.11 2.06 16.21; As6 11.43 3.99 16.23; As97 8.49 2.69 18.58; As98 10.56 4.04 18.53; As99 8.52 5.44 18.50; Sb103 10.44 1.80 21.41; C104 8.84 0.45 19.35; H105 8.24 0.23 18.47; H106 9.82 -0.02 19.26; H107 8.29 0.21 20.26; C108 10.26 -0.19 22.22; H109 11.05 -0.35 22.95; H110 9.29 -0.33 22.70; H111 10.38 -0.92 21.41; C112 12.33 1.37 20.47; H113 12.81 2.30 20.16; H114 12.97 0.84 21.18; H115 12.17 0.74 19.59", "the path's end": "As4 8.08 1.99 16.16; As6 11.44 3.97 16.33; As97 8.19 2.50 18.55; As98 10.08 4.15 18.47; As99 8.85 6.15 18.52; Sb103 11.56 4.43 20.63; C104 8.87 0.78 19.23; H105 8.10 0.05 18.98; H106 9.82 0.47 18.80; H107 8.95 0.85 20.31; C108 11.10 2.51 21.53; H109 11.78 2.38 22.37; H110 10.08 2.50 21.89; H111 11.26 1.71 20.81; C112 13.30 3.66 19.59; H113 13.59 4.35 18.80; H114 14.12 3.56 20.30; H115 13.05 2.69 19.17"}, "notes_on_the_results": {"doubts": ["By the path's end, As97–As99 parted too. The equation doesn't show that, and the energies include it.", "Another proposed path, which might be lower, came to nothing in DFT. A fragment took another site first."]}, "run_times": ["relaxations with the learned potential PET-MAD and D3(BJ) (102 atoms): 36 s on 8 vCPUs (Intel Xeon).", "search for the step's paths with the learned potential PET-MAD and D3(BJ) (115 atoms): 4,170 s on 16 vCPUs (AMD EPYC).", "r²SCAN+rVV10 relaxation in our DFT code, with the learned potential PET-MAD choosing the steps, 5 runs (102 to 115 atoms): 98 to 604 s each on 16 vCPUs (AMD EPYC, Intel Xeon).", "r²SCAN+rVV10 single point in our DFT code, with a search for lower electronic states, 8 runs (102 to 115 atoms): 251 to 842 s each on 16 vCPUs (AMD EPYC, Intel Xeon).", "r²SCAN+rVV10 relaxation of a molecule in our DFT code, with the learned potential PET-MAD choosing the steps (13 atoms): 42 s on 8 vCPUs (AMD EPYC).", "r²SCAN+rVV10 single point of a molecule in our DFT code, with a search for lower electronic states (13 atoms): 45 s on 8 vCPUs (AMD EPYC).", "r²SCAN+rVV10 search for saddles and their ends in our DFT code, with the learned potential PET-MAD choosing the steps (115 atoms): 5,500 s on 16 vCPUs (AMD EPYC).", "r²SCAN+rVV10 search for saddles and their ends in our DFT code, with the learned potential PET-MAD choosing the steps (115 atoms): 26,570 s on 32 vCPUs (Intel Xeon).", "r²SCAN+rVV10 single point in our DFT code, with a search for lower electronic states, 3 runs (115 atoms): 322 to 931 s each on 32 vCPUs (AMD EPYC, Intel Xeon).", "rev-vdW-DF2 single point of a molecule in our DFT code, with a search for lower electronic states (13 atoms): 38 s on 8 vCPUs (Intel Xeon).", "RPBE single point of a molecule in our DFT code, with a search for lower electronic states (13 atoms): 15 s on 8 vCPUs (Intel Xeon).", "HSE06-D3(BJ) single point of a molecule in our DFT code, with a search for lower electronic states (13 atoms): 32 s on 8 vCPUs (Intel Xeon).", "rev-vdW-DF2 single point in our DFT code, with a search for lower electronic states, 2 runs (102 to 115 atoms): 192 to 288 s each on 16 vCPUs (AMD EPYC, Intel Xeon).", "RPBE single point in our DFT code, with a search for lower electronic states, 2 runs (102 to 115 atoms): 148 to 247 s each on 16 vCPUs (AMD EPYC, Intel Xeon).", "HSE06-D3(BJ) single point in our DFT code, with a search for lower electronic states (102 atoms): 1,326 s on 32 vCPUs (AMD EPYC).", "rev-vdW-DF2 single points on 3 structures in our DFT code, with a search for lower electronic states (115 atoms): 2,016 s on 32 vCPUs (Intel Xeon).", "RPBE single points on 3 structures in our DFT code, with a search for lower electronic states (115 atoms): 667 s on 32 vCPUs (AMD EPYC).", "HSE06-D3(BJ) single points on 3 structures in our DFT code, with a search for lower electronic states (115 atoms): 120 s on one H100.", "r²SCAN+rVV10 force constants by finite differences in our DFT code, 3 runs (102 to 115 atoms): 2,413 to 7,190 s each on 16 vCPUs (Intel Xeon, Intel Xeon 6975P-C).", "r²SCAN+rVV10 force constants by finite differences in our DFT code (13 atoms): 447 s on 8 vCPUs (AMD EPYC 9755).", "r²SCAN+rVV10 force constants by finite differences in our DFT code (115 atoms): 14,365 s on 32 vCPUs (Intel Xeon).", "search for the lowest product with the learned potential PET-MAD and D3(BJ) (115 atoms): 495 s on 16 vCPUs (AMD EPYC).", "HSE06-D3(BJ) single point in our DFT code, with a search for lower electronic states (115 atoms): 49 s on one H100.", "ωB97M-V single point in our DFT code, with a search for lower electronic states (115 atoms): 121 s on one H100."]}